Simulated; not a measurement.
{"formula": "Sr2YInS5", "space_group": "Cmc2_1", "property": "effective masses", "method": {"name": "r²SCAN without spin–orbit coupling or phonons, as the bare bands' conductivity masses, averaged over each edge's carriers at 300 K", "program": "The DFT code and BoltzTraP2 26.3.1", "known_error": "In our tests against HSE06 with spin–orbit coupling, r²SCAN's mean masses were 8% off for the electrons of 12 semiconductors and 13% off for the holes of nine, which were mostly too light."}, "notes": ["A carrier's mass is the harmonic mean over directions.", "The distance to the next band is the least at one k-point, among the states within 0.1 eV of the edge.", "The remaining notes are on the crystal's structure and ground state.", "The gap in r²SCAN is typically 20 to 30% too narrow, by our tests."], "values": {"electron_mass_mₑ": 0.41, "electron_masses_by_direction_mₑ": {"along a": 0.25, "along c": 0.41, "along b": 1.1}, "electron_density_of_states_mass_mₑ": 0.44, "effective_density_of_conduction_states_at_300_K_per_cm3": 7.2e+18, "conduction_bottom_at": "Γ", "distance_to_the_next_conduction_band_eV": 0.25, "hole_mass_mₑ": 1.7, "hole_masses_by_direction_mₑ": {"along c": 1.2, "along a": 1.4, "along b": 4.3}, "hole_density_of_states_mass_mₑ": 1.6, "effective_density_of_valence_states_at_300_K_per_cm3": 5.3e+19, "valence_top_at": "Γ", "distance_to_the_next_valence_band_eV": 0.02}, "structure": {"cell": {"a": 4.039, "b": 17.176, "c": 12.698}, "sites": [["Sr", "4a", 0, 0.1121, 0], ["Sr", "4a", 0, 0.1388, 0.3823], ["Y", "4a", 0, 0.2134, 0.6734], ["In", "4a", 0, 0.4722, 0.2364], ["S", "4a", 0, 0.052, 0.6291], ["S", "4a", 0, 0.2846, 0.0284], ["S", "4a", 0, 0.3162, 0.3161], ["S", "4a", 0, 0.3691, 0.6879], ["S", "4a", 0, 0.4918, 0.9191]], "relaxed_in": "r²SCAN", "starting_structure": "a calculated one from the Alexandria database"}, "ground_state": {"method": "r²SCAN", "program": "dft", "energy_above_hull_meV_per_atom": 14, "magnetic_order": "none"}, "run_times": {"this_property": ["r²SCAN single point with band energies, 6 runs (18 atoms, 24 k-points): from 14 s (bands at 72 k-points) to 79 s (bands at 198 k-points) on 16 vCPUs (AMD EPYC), summing to 4.2 min.", "BoltzTraP2, band interpolation and Boltzmann transport (18 atoms, 8 bands, 389 irreducible k-points): 12 s on 4 vCPUs (Intel Xeon).", "Together these used 67 vCPU-minutes."]}}